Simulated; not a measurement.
{"formula": "Bi2MnTiO6", "space_group": "R3", "property": "band gap and magnetic moments under pressure", "method": {"name": "r²SCAN+U (U = 1.7 eV on Mn and 1.4 eV on Ti), from cells of slightly less and more volume with the shape and atoms relaxed, at 0 K", "program": "dft", "known_error": "In our tests of r²SCAN on nine mostly stiff crystals without moments, the gap's dE/d ln V was on average 1.0 eV from the measured one and its dE/dP 7 meV per GPa, though a soft crystal's error per GPa can be many times that, and those tests say nothing of a magnet's slopes."}, "notes": ["The slopes leave out spin–orbit coupling, which can change them.", "The remaining notes are on the crystal's structure and ground state.", "In our tests on oxides, the gap in r²SCAN with a U missed measured ones by 0.5 eV on average, and was about as often too wide as too narrow.", "With spin–orbit coupling a gap in r²SCAN+U is usually too narrow, so it needn't be nearer the real one than the gap without.", "r²SCAN+U can choose the wrong magnetic order, or give one to a crystal that really has none."], "structure": {"cell": {"a": 5.677, "c": 14.164}, "sites": [["Bi", "3a", 0, 0, 0], ["Bi", "3a", 0, 0, 0.496], ["Mn", "3a", 0, 0, 0.7207], ["Ti", "3a", 0, 0, 0.2161], ["O", "9b", -0.0018, 0.5672, 0.9429], ["O", "9b", 0.0985, 0.3733, 0.7811]], "relaxed_in": "r²SCAN+U (U = 1.7 eV on Mn and 1.4 eV on Ti)", "starting_structure": "a calculated one from the Alexandria database"}, "values": {"gap_slope_with_pressure_meV_per_GPa": -43.1, "gap_slope_with_log_volume_eV": 3.75, "least_direct_gap_slope_with_log_volume_eV": 4.46, "log_moment_slope_with_log_volume": 0.06, "hydrostatic_bulk_modulus_GPa": 86.9}, "ground_state": {"method": "r²SCAN+U", "program": "dft", "energy_above_hull_meV_per_atom": 22, "band_gap_eV": 2.39, "band_gap_with_spin_orbit_eV": 1.99, "magnetic_order": "antiferromagnetic"}, "notes_on_the_results": {"notes": ["With 2% less and more volume (steps of 0.02 in ln V), and the shape and atoms relaxed, in the same magnetic order, the pressure changes by +1.89 and −1.59 GPa, which is a bulk modulus of 86.9 GPa. Each 1% of volume changes a by 0.20% and c by 0.60%.", "The r²SCAN+U gap changes by −85 meV when squeezed and by +65 meV when stretched, so dE/d ln V is 3.75 eV and dE/dP is −43.1 meV per GPa.", "The least direct gap changes by −97 meV when squeezed and by +82 meV when stretched, so its dE/d ln V is 4.46 eV and its dE/dP is −51.3 meV per GPa.", "The integral of the spin density's size, which is 0.50 μB per atom, changes by −0.12% when squeezed and by +0.11% when stretched, so d ln m/d ln V is 0.06."]}, "run_times": {"this_property": ["r²SCAN+U relaxation in a fixed cell, 11 runs (20 atoms, 168 k-points, spin-polarised): from 58 s (3 steps) to 2.2 min (7 steps) on 16 vCPUs (AMD EPYC), summing to 17 min.", "r²SCAN+U single point with band energies, 3 runs (20 atoms, 168 k-points, bands at 98 k-points, spin-polarised): 63 to 73 s each on 16 vCPUs (AMD EPYC), summing to 3.4 min.", "Together these used 5.4 vCPU-hours."]}}